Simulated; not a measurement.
{"formula": "SrSc2O4", "space_group": "Cmcm", "property": "Seebeck coefficient against doping and temperature", "of": {"carriers": "electrons"}, "method": {"name": "Boltzmann equation at a constant relaxation time, on HSE06's bands with spin–orbit coupling, as our own script fitted them to its levels and r²SCAN's", "program": "The DFT code and BoltzTraP2 26.3.1", "known_error": "In our only tests with gaps over 1 eV in r²SCAN, on three oxides and TiCoSb, whose gaps reach 2.2 eV, it fell short of all 14 measured coefficients, typically by a third. Our checks add no k-points between the lines that a note describes, so a value can occasionally be off by several times what they show, above all where many bands cross near an edge, as in a supercell."}, "notes": ["Each mass is that of one parabolic band with as many electrons and the same conductivity or Seebeck coefficient.", "The values without an axis are for grains of all orientations side by side.", "While one sign of carrier conducts, the coefficient depends on how the relaxation time changes with energy, and not on its length. The second set of values has scattering in proportion to the density of states, which in doped crystals missed measurements by more, nearly always falling short, and sometimes had the wrong sign.", "The highest power factor is sought among the dopings of 10¹⁷ to 10²¹ per cm³ that give the coefficient the carriers' own sign, and leave the Fermi level within 0.5 eV of the gap.", "Doping only moves the Fermi level in the static crystal's bands, which is crude at 10²¹ per cm³. Phonon drag and polarons are left out, and whether the crystal can be so doped or so heated isn't calculated.", "The remaining notes are on the crystal's structure and ground state.", "The gap in r²SCAN is typically 20 to 30% too narrow, by our tests."], "caution": "The crystal's structure or ground state is in some doubt; see the notes after the results.", "structure": {"cell": {"a": 3.179, "b": 10.447, "c": 10.6}, "sites": [["Sr", "4c", 0, 0.1115, 0.25], ["Sc", "8f", 0, 0.3649, 0.0706], ["O", "4a", 0, 0, 0], ["O", "4c", 0, 0.4355, 0.25], ["O", "8f", 0, 0.2629, 0.6045]], "relaxed_in": "r²SCAN", "starting_structure": "a calculated one from the Materials Project"}, "values": {"net_doping_per_cm3": [1e+18, 1e+19, 1e+20, 1e+21], "seebeck_coefficient_microvolt_per_K": {"300 K": [-464, -269, -103, -26], "600 K": [-555, -358, -173, -51], "900 K": [-609, -412, -221, -75]}, "seebeck_coefficient_with_scattering_by_density_of_states_microvolt_per_K": {"300 K": [-419, -226, -72, -8], "600 K": [-506, -310, -130, -19], "900 K": [-557, -360, -171, -34]}, "seebeck_coefficient_by_axis_microvolt_per_K": {"a": {"300 K": [-464, -270, -104, -28], "600 K": [-556, -360, -175, -56], "900 K": [-612, -415, -224, -82]}, "b": {"300 K": [-464, -269, -103, -26], "600 K": [-555, -358, -173, -51], "900 K": [-609, -412, -221, -74]}, "c": {"300 K": [-462, -268, -101, null], "600 K": [-550, -353, -167, null], "900 K": [-599, -401, -209, null]}}, "conductivity_over_relaxation_time_1e18_per_ohm_m_s": {"300 K": [0.038, 0.38, 3.7, 32], "600 K": [0.037, 0.37, 3.7, 32], "900 K": [0.036, 0.36, 3.5, 31]}, "conductivity_over_relaxation_time_by_axis_1e18_per_ohm_m_s": {"a": {"300 K": [0.06, 0.6, 5.8, 53], "600 K": [0.058, 0.58, 5.7, 52], "900 K": [0.057, 0.57, 5.6, 52]}, "b": {"300 K": [0.036, 0.36, 3.5, 30], "600 K": [0.035, 0.35, 3.5, 30], "900 K": [0.034, 0.34, 3.4, 29]}, "c": {"300 K": [0.019, 0.19, 1.9, null], "600 K": [0.018, 0.18, 1.8, null], "900 K": [0.017, 0.17, 1.7, null]}}, "fermi_level_above_the_conduction_band_bottom_eV": {"300 K": [-0.07, -0.01, 0.09, 0.41], "600 K": [-0.2, -0.08, 0.07, 0.4], "900 K": [-0.35, -0.17, 0.03, 0.39]}, "conductivity_mass_in_electron_masses": {"300 K": [0.73, 0.73, 0.75, 0.87], "600 K": [0.76, 0.76, 0.77, 0.89], "900 K": [0.78, 0.78, 0.79, 0.91]}, "seebeck_mass_in_electron_masses": {"300 K": [0.79, 0.8, 0.8, 0.86], "600 K": [0.81, 0.81, 0.81, 0.87], "900 K": [0.82, 0.82, 0.82, 0.86]}, "highest_power_factor_over_relaxation_time_1e10_W_per_m_K2_s": {"300 K": 4.1, "600 K": 11, "900 K": 21}, "doping_at_that_power_factor_per_cm3": {"300 K": 6e+19, "600 K": 2e+20, "900 K": 3e+20}, "seebeck_coefficient_at_that_power_factor_microvolt_per_K": {"300 K": -131, "600 K": -131, "900 K": -135}, "gap_of_these_bands_eV": 4.46}, "ground_state": {"method": "r²SCAN", "program": "dft", "energy_above_hull_meV_per_atom": 32, "magnetic_order": "none"}, "notes_on_the_results": {"notes": ["The bands are r²SCAN's, corrected by a fit to HSE06's own levels at 41 k-points. Near the edges the fit misses a point that is left out of it by about 2 meV, on average.", "The bands have a gap of 4.46 eV, against a gap of 3.32 eV in r²SCAN with spin–orbit coupling.", "Within 0.3 eV of their bottom, the conduction bands have minima at the zone-boundary point k = (0, 1, 0) (one valley). Here k is in the reciprocal axes of the conventional cell. Valleys with a barrier of under 15 meV between them count as one. Where two bands cross, the interpolation can make the crossing look like a valley.", "The sums count the calculated bands' states within 1.2 eV of the band edges, with BoltzTraP2's limit on the Fermi function's argument (fd._FD_XMAX) set to 60. For the second set, our script finds the mean squared velocity at each energy in bins of 0.005 meV, on up to eight randomly shifted k-meshes.", "BoltzTraP2 interpolated the bands from 434 k-points that symmetry leaves distinct, and misses further points near the edges by about 2 meV. The crystal's lattice planes lie up to 10.6 Å apart, so each k-point near a band edge was put on a line of 12 across the zone, at right angles to those planes. As a check, the sums were repeated with lines of half as many, and with a Fourier series that is smoother from one line to the next, each time with other random shifts. That changes the given tables of Seebeck coefficients and conductivities by 4% or less, with a coefficient's size taken as at least 86 μV/K and at most 500. Any that it changes by over 5%, or doesn't give, is null, as is an axis's coefficient wherever its conductivity is. So is any mass or power factor that rests on one, or itself changes by over 10%, or whose best doping isn't settled.", "The remaining notes are on the crystal's structure and ground state.", "The crystal lies 32 meV per atom above another structure of this formula, one from the Materials Project in space group Pnma."]}, "run_times": {"this_property": ["r²SCAN+SOC single point with band energies, 6 runs (14 atoms, 80 k-points): from 13 s (bands at 3 k-points) to 46 s (bands at 114 k-points) on 16 vCPUs (Intel Xeon), summing to 2.5 min.", "Gaussian-process model of a hybrid's correction to the bands, 3 runs: 1 to 2 s each on 4 vCPUs (AMD EPYC), summing to 5 s.", "HSE06+SOC single point with band energies, 2 runs (14 atoms, 24 k-points, light settings): 90 s (bands at 18 k-points) and 1.8 min (bands at 12 k-points) on 16 vCPUs (Intel Xeon).", "r²SCAN+SOC single point with band energies, 2 runs (14 atoms, 80 k-points): 50 s (bands at 125 k-points) and 66 s (bands at 126 k-points) on 16 vCPUs (Intel Xeon).", "BoltzTraP2, band interpolation and Boltzmann transport, 3 runs (14 atoms, 12 bands): from 48 s (287 irreducible k-points) to 53 s (434 irreducible k-points) on 4 vCPUs (Intel Xeon), summing to 2.5 min.", "BoltzTraP2, band interpolation and search for valleys (14 atoms, 12 bands, 189 irreducible k-points): 6 s on 4 vCPUs (Intel Xeon).", "Together these used 2.2 vCPU-hours."]}}